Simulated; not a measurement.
{"formula": "FeSO4", "space_group": "Pnma", "property": "effective masses", "method": {"name": "r²SCAN+U without spin–orbit coupling or phonons, as the bare bands' conductivity masses, averaged over each edge's carriers at 300 K", "program": "The DFT code and BoltzTraP2 26.3.1"}, "notes": ["A carrier's mass is the harmonic mean over directions.", "The distance to the next band is the least at one k-point, among the states within 0.1 eV of the edge.", "The moments are held in their order, which a real crystal may have lost at 300 K. Another order, even of nearly the same energy, can halve or double a heavy mass.", "Values are capped at 50 mₑ. A heavier mass is only rough, and the interpolation's noise can make it far too light.", "These masses can depend strongly on the U, and with the same U two codes differed by a quarter in one of our tests. Real carriers in such a crystal may hop as small polarons, which are left out.", "The remaining notes are on the crystal's structure and ground state.", "In our tests on oxides, the gap in r²SCAN with a U missed measured ones by 0.5 eV on average, and was about as often too wide as too narrow.", "r²SCAN+U can choose the wrong magnetic order, or give one to a crystal that really has none."], "caution": "Some of these results are doubtful; see the notes after them.", "structure": {"cell": {"a": 8.752, "b": 6.8, "c": 4.808}, "sites": [["Fe", "4a", 0, 0, 0], ["S", "4c", 0.1777, 0.25, 0.4769], ["O", "4c", 0.1217, 0.25, 0.7682], ["O", "4c", 0.3488, 0.25, 0.4685], ["O", "8d", 0.1255, 0.0701, 0.3377]], "relaxed_in": "r²SCAN+U (U = 2.5 eV on Fe)", "starting_structure": "a measured one from the Crystallography Open Database"}, "values": {"electron_mass_mₑ": 32, "electron_masses_by_direction_mₑ": {"along a": 17, "along c": 43, "along b": "over 50"}, "electron_density_of_states_mass_mₑ": 16, "effective_density_of_conduction_states_at_300_K_per_cm3": 1.7e+21, "conduction_bottom_at": "Γ", "distance_to_the_next_conduction_band_of_its_spin_eV": 0.0, "hole_mass_mₑ": "over 50", "hole_masses_by_direction_mₑ": {"along c": 45, "along a": "over 50", "along b": "over 50"}, "hole_density_of_states_mass_mₑ": 24, "effective_density_of_valence_states_at_300_K_per_cm3": 2.9e+21, "valence_top_at": "Γ", "distance_to_the_next_valence_band_of_its_spin_eV": 0.0}, "ground_state": {"method": "r²SCAN+U", "program": "dft", "energy_above_hull_meV_per_atom": 0, "magnetic_order": "antiferromagnetic"}, "notes_on_the_results": {"notes": ["Electrons, whose edge lies at Γ: 16.6 mₑ along a, 43.2 along c and 90 along b, with a harmonic mean of 31.7. Their density-of-states mass, with all bands and valleys, is 16.4 mₑ. At the edge's own wavevector, the next band of its spin lies 0.16 eV higher. Among the states within 0.1 eV of the edge, that vertical distance falls to zero.", "Holes, whose edge lies at Γ: 45.0 mₑ along c, 57 along a and 140 along b, with a harmonic mean of 64. Their density-of-states mass, with all bands and valleys, is 23.9 mₑ. At the edge's own wavevector, the next band of its spin lies 0.06 eV lower. Among the states within 0.1 eV of the edge, that vertical distance falls to zero."], "on_the_method": {"known_error": "We have no test on magnets or on bands as narrow as its electrons' and holes', whose masses depend strongly on the functional and the U, and whose real carriers often hop as small polarons."}}, "run_times": {"this_property": ["r²SCAN+U single point with band energies, 5 runs (24 atoms, 144 k-points, spin-polarised): from 24 s (bands at 63 k-points) to 58 s (bands at 320 k-points) on 16 vCPUs (AMD EPYC), summing to 3.3 min.", "BoltzTraP2, band interpolation and Boltzmann transport (24 atoms, 12 bands, 224 irreducible k-points): 6 s on 4 vCPUs (Intel Xeon).", "Together these used 53 vCPU-minutes."]}}